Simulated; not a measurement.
{"formula": "YNi5P2", "space_group": "Immm", "property": "magnetic moments under pressure", "method": {"name": "r²SCAN, from cells of slightly less and more volume with the shape and atoms relaxed, at 0 K", "program": "dft", "known_error": "In our tests of r²SCAN on three strongly magnetic metals, the net moment's fall with pressure was within 12% of the measured one in two of them, but three times too small in YFe₂, and in 29 crystals whose d ln m/d ln V was 1 or more, another meta-GGA found no magnetic order in half, and typically differed by a factor of two in the rest."}, "caution": "The crystal's structure or ground state is in some doubt; see the notes after the results.", "structure": {"cell": {"a": 3.649, "b": 6.403, "c": 8.728}, "sites": [["Y", "2a", 0, 0, 0], ["Ni", "2d", 0.5, 0, 0.5], ["Ni", "8l", 0, 0.1891, 0.3467], ["P", "4j", 0.5, 0, 0.2536]], "relaxed_in": "r²SCAN", "starting_structure": "a calculated one from the Alexandria database"}, "values": {"log_moment_slope_with_log_volume": 4.66, "hydrostatic_bulk_modulus_GPa": 175}, "ground_state": {"method": "r²SCAN", "program": "dft", "energy_above_hull_meV_per_atom": 9, "magnetic_order": "ferromagnetic", "kind_of_order_is_decided_in_this_method": false}, "notes_on_the_results": {"notes": ["With 2% less and more volume (steps of 0.02 in ln V), and the shape and atoms relaxed, in the same magnetic order, the pressure changes by +3.67 and −3.34 GPa, which is a bulk modulus of 175 GPa. Each 1% of volume changes a by 0.37%, b by 0.28% and c by 0.35%.", "The integral of the spin density's size, which is 0.12 μB per atom, changes by −9.16% when squeezed and by +9.48% when stretched, so d ln m/d ln V is 4.66. The net moment changes by −0.069 and +0.071 μB per formula unit.", "The remaining notes are on the crystal's structure and ground state.", "The magnetic order is undecided, since the lowest states are too close to rank with confidence. DFT often gives a metal weak moments that the real one lacks, so this one's may not be real."]}, "run_times": {"this_property": ["r²SCAN relaxation in a fixed cell, 6 runs (8 atoms, 864 k-points, spin-polarised): from 17 s (1 step) to 36 s (4 steps) on 16 vCPUs (AMD EPYC), summing to 2.5 min."]}}